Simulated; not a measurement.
{"what": "Modifying a surface, as before an etch: added HF, on GaN(10-10), with one OH on each top Ga and one H on each top N", "coverage": "8 HF molecules in the cell, which is 8.1 per nm², or 4/3 for each (1×1) cell of the unreconstructed face", "series": "The coverage changes, through 1, 2, 4, 6 and 8 in the cell.", "method": "Plane-wave PAW DFT in our DFT code, with a smooth cutoff centred on 570 eV, a Γ-centred 2×2 mesh, a dipole correction, and Gaussian smearing of 0.02 eV, extrapolated to zero. Slabs and gases were relaxed in r²SCAN+rVV10. RPBE, rev-vdW-DF2 and HSE06 are single points on the r²SCAN+rVV10 structures and lattice, and of those only rev-vdW-DF2 has dispersion. The cell keeps the untreated lattice, so a modified layer can be strained. Energies have no zero-point, thermal or spin–orbit terms, and none is a barrier. Each slab's energy had a search for lower electronic states, spin-polarised ones included (a lighter one in HSE06). Each gas is the lowest of a few shapes, in each functional's own lowest spin, which needn't be the measured ground state.", "starting_surface": "Ga₄₈H₂₄N₄₈O₁₂, over 98.6 Å². The slab was cut from the bulk crystal, with 4 bilayers and the same ending on its back. That and the lowest 2 bilayers are held. The best arrangements from annealing with the learned potential PET-MAD-S were at most 0.01 eV lower in DFT.", "search": "Basin hopping with short anneals, on the learned potentials PET-MAD-XS and PET-MAD-S (1.6), which have no spin, tried 16,365 structures, with the added atoms on the surface, in its bonds and beneath it. From the lowest, 200 more were tried on another learned potential. The lowest structures at a neighbouring coverage (after a further search) and with other added elements were also tried here, first on a learned potential. The structure shown was missed by this coverage's own search, and found by a further search from a neighbouring coverage's lowest. The surface's own atoms could move, but none was added or lost. A structure didn't count if a molecule had come off (but for a hydride that hydrogen bonds hold), if two like added atoms had bonded, if one lay among the held atoms, or if it stood over 6 Å above the starting top. DFT calculated 24 of them and relaxed 18, with PET-MAD-S choosing the optimiser's steps. The lowest in this cell needn't be the real surface's form, nor one that it can reach.", "known_errors": "This surface's values haven't been checked against measurements. On elemental metals, r²SCAN+rVV10 overbound 14 measured adatoms by a mean 12% of their bonds (0.41 eV), and RPBE erred by 5%. Against nine measured enthalpies of reactions among main-group gases, the bare electronic energies were off by a mean 2% (0.16 eV) in r²SCAN+rVV10, 8% in RPBE, 5% in rev-vdW-DF2 and 2% in HSE06. Against four of tungsten's fluorides, which also lack spin–orbit coupling, r²SCAN+rVV10 overbound by a mean 7% (0.9 eV). Removal energies haven't been checked against measurements, and aren't etch rates. They can jump by several eV between coverages, with how well the hole heals. Of about 1,600 whose remaining atoms another calculation also reached, a fifth were over 10% lower with the rest in its lowest known form. RPBE's removal energies can be far below the others'. In one test each on Si, TiN and HfO₂, relaxing the slabs in RPBE at its own volume raised them by 1, 5 and 19% (up to 0.65 eV), which closed under a fifth of that difference. A second search, twice as hard and from another seed, ended over 0.05 eV a cell above or below the first in 3 of 78 plain overlayers, and in 33 of 76 rebuilt layers. Those 33 differed by a median 3% of the mean reaction energy (0.04 eV), and four by over 10%. On the same structures and one k-point, VASP differed from our DFT code by a mean 0.7% in both 173 reaction energies (0.01 eV) and 100 removal energies (0.03 eV). Lower structures can still have been missed. A rebuilt layer's shift of levels depends on the structure that its search ended in, which all the methods share. In 76 such layers a second search moved it by a mean 22% (0.24 eV) in r²SCAN+rVV10, and by up to 2 eV, with a change of sign. It moved 78 plain overlayers' shifts by a mean 4%, and seven of those by 0.05 to 0.5 eV.", "lowest_structure_in_r²SCAN+rVV10": "Back bonds broken in the cell: 8 (6 of them to the starting surface's bridging OH, NHₓ or F). Added atoms that lie beneath a neighbour, other than H on N, O or a halogen: 0. Atoms other than H, N, O, S and halogens that lie over 1.2 Å from the starting places that they best match: 1 Ga (up to 2.4 Å; 1 lifted by over 1.5 Å, and at most 1.6). Still whole: 0 of the 8 HF. New bonds among the surface's own atoms: 1 Ga–N. New bonds to the starting surface's terminal groups aren't counted, though those can take part. Formed, and still on the surface: 1 H₂O, 1 H₃O⁺, 1 NH₃ (1 bonded to an atom of the surface) and 1 NH₄⁺.", "reaction_energies_eV (negative is downhill)": [{"reaction": "HF(g) → HF(surface, split or whole)", "mean_from_the_starting_surface": {"r²SCAN+rVV10": -1.23, "RPBE": -0.73, "rev-vdW-DF2": -1.07, "HSE06": -0.96}, "methods_on_its_sign": "they agree", "mean_from_6_to_8_in_the_cell": {"r²SCAN+rVV10": -0.99, "RPBE": -0.66, "rev-vdW-DF2": -0.9, "HSE06": -0.83}}], "taking_off_an_atom": {"about": "The energy to take one atom of the surface into the gas, alone or with ligands from within 5 Å. PET-MAD-S ranked up to 12 unlike atoms that have enough within that reach, mostly with only their own and the nearest others, and DFT relaxed what the easiest of those left behind. That had no further search, so each value is an upper bound on its reaction's energy in this cell. A lone atom was taken from a modified site. Bonds and moves are net changes, since a like atom can drop into the hole. Only these products were tried.", "from_this_surface": [{"leaves_as": "GaF₃(g)", "its_unpaired_electrons_in_r²SCAN+rVV10": 0, "energy_eV": {"r²SCAN+rVV10": 4.59, "RPBE": 2.75, "rev-vdW-DF2": 3.95, "HSE06": 3.84}, "methods_on_the_sign": "they agree", "bonds_cut": {"Ga–O": 2}, "its_ligands": "It had 3 of its 3 ligands already.", "atoms_tried": 1, "largest_move_of_the_rest_Å": 1.96}, {"leaves_as": "NH₃(g)", "its_unpaired_electrons_in_r²SCAN+rVV10": 0, "energy_eV": {"r²SCAN+rVV10": 1.65, "RPBE": 1.08, "rev-vdW-DF2": 1.59, "HSE06": 1.33}, "methods_on_the_sign": "they agree", "bonds_cut": {"N–H": 1}, "net_bonds_gained_by_the_rest": {"F–H": 1, "Ga–F": -1}, "its_ligands": "It had 3 of its 3 ligands already.", "atoms_tried": 4, "largest_move_of_the_rest_Å": 1.37}]}, "the_modified_layer": {"about": "All in r²SCAN+rVV10, as means over each group. For the surface's own atoms, two numbers are the values before and after the modification. Bonds are judged by distance. A back bond joins two of the starting surface's atoms, other than H and terminal groups, and counts as broken once it's 25% longer or another atom has gone into it. ICOHP (more negative for a stronger covalent bond, and not a bond energy) and the bond order ICOBI come from our DFT code's own, still provisional projection, and compare only between bonds of the same elements. Bader's charges are left out where their basins are in doubt. Löwdin's depend on the projection, and show only trends. The starting surface already has atoms like the added ones, so which count as added, here and in the structure, goes only by matching their places, and differs from the net change. That also counts any contact that has only slipped across our limit for a bond, with hardly a move.", "added_atoms": [{"atoms": "6 F, bonded to 1 Ga", "height_over_those_Å": 0.99, "Bader_charge_e": -0.78, "Löwdin_charge_e": -0.52, "F–Ga": {"length_Å": 1.856, "range_Å": [1.8, 1.95], "ICOHP_eV": -5.7, "ICOBI": 0.5}}, {"atoms": "1 F, bonded to 2 Ga", "height_over_those_Å": 1.27, "Bader_charge_e": -0.8, "Löwdin_charge_e": -0.53, "F–Ga": {"length_Å": 2.074, "range_Å": [1.96, 2.19], "ICOHP_eV": -3.37, "ICOBI": 0.29}}, {"atoms": "1 F, held by hydrogen bonds alone", "Bader_charge_e": -0.8, "Löwdin_charge_e": -0.57}, {"atoms": "5 H, bonded to 1 N", "height_over_those_Å": 0.48, "Bader_charge_e": 0.46, "Löwdin_charge_e": 0.34, "H–N": {"length_Å": 1.028, "ICOHP_eV": -8.93, "ICOBI": 0.81}}, {"atoms": "3 H, bonded to 1 O", "height_over_those_Å": -0.11, "Bader_charge_e": 0.66, "Löwdin_charge_e": 0.42, "H–O": {"length_Å": 1.03, "range_Å": [0.97, 1.09], "ICOHP_eV": -8.15, "ICOBI": 0.64}}], "net_change_in_the_count_of_H_atoms, by_their_bonds_to_atoms_other_than_H": {"H on N": 7, "H on O": 1}, "lowest_and_highest_added_atom_over_the_starting_top_Å": [-2.56, 1.66], "mean_distance_to_the_nearest_like_added_atom_Å": {"H": 2.07, "F": 2.7}, "the_surface's_atoms": [{"atoms": "1 Ga, bonded to 1 F of the added atoms", "rise_Å": -0.05, "Bader_charge_e": [1.75, 1.8], "change_of_Löwdin_charge_e": 0.07, "back_bonds_an_atom": {"before": 3.0, "kept": 3.0}, "kept_back_bonds": {"to": "N", "length_Å": [1.946, 1.923], "ICOHP_eV": [-5.52, -5.78], "ICOBI": [0.641, 0.674]}}, {"atoms": "2 Ga, bonded to 2 F of the added atoms", "rise_Å": 0.18, "Bader_charge_e": [1.75, 1.91], "change_of_Löwdin_charge_e": 0.1, "back_bonds_an_atom": {"before": 3.0, "kept": 2.5, "broken": 0.5}, "kept_back_bonds": {"to": "N", "length_Å": [1.945, 1.998], "ICOHP_eV": [-5.52, -5.06], "ICOBI": [0.644, 0.58]}}, {"atoms": "1 lifted Ga, bonded to 3 F of the added atoms", "rise_Å": 1.64, "Bader_charge_e": [1.75, 2.1], "change_of_Löwdin_charge_e": 0.33, "back_bonds_an_atom": {"before": 3.0, "kept": 0.0, "broken": 3.0}}, {"atoms": "2 N, bonded to 1 H of the added atoms", "rise_Å": -0.03, "Bader_charge_e": [-1.67, -1.52], "change_of_Löwdin_charge_e": 0.05, "back_bonds_an_atom": {"before": 4.0, "kept": 3.0, "broken": 1.0}, "kept_back_bonds": {"to": "Ga", "length_Å": [1.938, 1.939], "ICOHP_eV": [-5.74, -5.65], "ICOBI": [0.671, 0.649]}}, {"atoms": "1 lifted N, bonded to 1 H of the added atoms", "rise_Å": 1.97, "Bader_charge_e": [-1.51, -1.3], "change_of_Löwdin_charge_e": 0.13, "back_bonds_an_atom": {"before": 3.0, "kept": 0.0, "broken": 3.0, "new": {"Ga": 1.0}}}, {"atoms": "1 lifted N, bonded to 2 H of the added atoms", "rise_Å": 2.87, "Bader_charge_e": [-1.51, -1.16], "change_of_Löwdin_charge_e": 0.25, "back_bonds_an_atom": {"before": 3.0, "kept": 0.0, "broken": 3.0}}, {"atoms": "1 lifted O, bonded to 1 H of the added atoms", "rise_Å": 2.16, "Bader_charge_e": [-1.26, -1.23], "change_of_Löwdin_charge_e": 0.08}, {"atoms": "1 lifted O, bonded to 2 H of the added atoms", "rise_Å": 2.02, "Bader_charge_e": [-1.26, -1.26], "change_of_Löwdin_charge_e": 0.19}], "broken_back_bonds_in_the_cell": 8, "held_by_hydrogen_bonds_alone": {"H₃O⁺": 1, "NH₄⁺": 1, "H₂O": 1, "F⁻": 1}}, "levels_eV": {"about": "The edges are the highest filled and lowest empty levels on the mesh, from the vacuum over the top face. The whole slab's are often states of its untreated back, so the upper half's take only levels with a third or more of their weight above about the starting slab's middle, and can jump by 1 eV or more as a level crosses that share. They are a thin slab's, which may be surface states, and aren't the bulk's ionisation energy or electron affinity.", "edges": {"r²SCAN+rVV10": {"before": {"whole_slab": [-6.52, -3.6], "upper_half": [-6.52, -3.6]}, "after": {"whole_slab": [-6.34, -3.4], "upper_half": [-6.34, -3.4]}}, "HSE06": {"before": {"whole_slab": [-7.1, -3.27], "upper_half": [-7.1, -3.27]}, "after": {"whole_slab": [-6.92, -3.07], "upper_half": [-6.92, -3.07]}}}, "rise_of_the_vacuum_level_over_the_held_atoms'_potential": {"r²SCAN+rVV10": -0.19, "RPBE": -0.2, "rev-vdW-DF2": -0.17, "HSE06": -0.2}}, "other_structures": {"others_that_r²SCAN+rVV10_relaxed_to_within_0.01_to_0.2_eV_a_cell": 3, "some_with_other_sites_or_bonds (which needn't be the next lowest)": [{"r²SCAN+rVV10_energy_above_this_one_eV_a_cell": 0.42, "added_atoms": "7 F bonded to 1 Ga; 5 H bonded to 1 N; 3 H bonded to 1 O; 1 F bonded to 2 Ga. Broken bonds of the surface's own: 6."}, {"r²SCAN+rVV10_energy_above_this_one_eV_a_cell": 2.16, "added_atoms": "8 H bonded to 1 O; 6 F bonded to 1 Ga; 1 F bonded to 2 Ga; 1 F held by hydrogen bonds alone. Broken bonds of the surface's own: 0."}]}, "structure": {"about": "Relaxed in r²SCAN+rVV10, in Cartesian Å, and without its 78 deepest atoms.", "cell": [[10.845, 0.0, 0.0], [-4.937, 9.095, 0.0], [0.0, 0.0, 33.0]], "added": ["H -1.29 2.91 17.18", "H 2.04 7.35 17.08", "H 7.42 2.39 17.03", "H -0.44 4.39 16.76", "F -0.51 5.60 16.39", "H 0.93 6.36 16.28", "F 3.26 0.73 15.97", "F 6.00 2.24 15.83", "H -3.17 6.76 15.51", "F 0.26 2.04 14.94", "F 3.75 5.79 14.94", "F 8.50 0.70 14.92", "F 1.37 4.37 14.81", "F 0.47 8.93 14.74", "H -0.16 8.36 12.97", "H 6.39 0.15 12.96"], "others": ["O 8.31 2.04 17.20", "O -0.36 3.34 17.06", "H 8.43 1.45 16.42", "H 0.04 2.85 16.28", "N 1.73 7.03 16.17", "H -2.18 8.14 15.73", "H 2.51 6.56 15.67", "H 2.96 3.24 15.66", "H -1.54 6.62 15.64", "H 1.38 7.84 15.62", "H 5.70 5.23 15.60", "N -2.28 7.23 15.26", "O 6.43 5.50 15.03", "Ga 4.57 1.52 15.00", "O 3.58 3.16 14.93", "H -0.84 5.02 14.28", "H 7.08 3.49 14.26", "H 4.63 8.08 14.22", "H 1.58 0.54 14.22", "Ga 2.95 4.54 13.66", "Ga 5.70 6.01 13.42", "Ga 0.28 3.08 13.42", "Ga -2.36 7.55 13.34", "Ga 8.28 1.52 13.31", "N 7.29 3.17 13.31", "N -0.78 4.72 13.31", "N 4.85 7.76 13.28", "N 1.75 0.20 13.27", "O 4.55 1.64 13.08", "O 2.03 6.24 13.07", "N 4.61 4.72 12.48", "Ga 8.34 4.56 12.44", "N 7.41 6.25 12.44", "N -0.88 1.76 12.43", "N 1.91 3.26 12.43", "Ga 0.01 0.05 12.42", "N -0.68 7.68 12.41", "Ga 0.33 6.03 12.40", "Ga 3.14 7.55 12.40", "Ga 5.57 3.06 12.39", "N 7.23 0.20 12.37", "Ga 2.80 1.57 12.37", "Ga 4.34 5.29 10.64", "Ga 1.57 3.79 10.61", "N 8.67 3.99 10.61", "Ga 7.13 6.82 10.60", "Ga -1.22 2.29 10.60", "N -4.63 8.55 10.60", "Ga -0.92 8.34 10.58", "N 5.89 2.48 10.58", "N 0.61 5.49 10.57", "N 3.10 0.95 10.57", "N 3.44 7.02 10.57", "Ga 6.81 0.77 10.57"]}, "run_times": ["r²SCAN+rVV10 relaxation of the starting surface in our DFT code, with other functionals' single points (132 atoms): 1,837 s on 16 vCPUs (Intel Xeon).", "r²SCAN+rVV10 relaxations of a gas in our DFT code, with other functionals' single points, 3 runs (2 to 4 atoms): 56 to 1,851 s each on 8 vCPUs (AMD EPYC, Intel Xeon).", "relaxations with the treatment undone, on the learned potential PET-MAD-S (1.6): 82 s on 16 vCPUs (AMD EPYC 9755).", "HSE06 single points in our DFT code, from r²SCAN+rVV10's states, 2 runs (132 to 148 atoms): 40 to 110 s each on one H100.", "basin hopping on the learned potentials PET-MAD-XS and PET-MAD-S (1.6), 4 runs (148 atoms): 3,311 to 8,651 s each on 16 vCPUs (AMD EPYC, Intel Xeon).", "random changes to structures, with no calculation: 11 s on 4 vCPUs (AMD EPYC).", "relaxations with a learned potential, and not DFT, 5 runs (148 atoms): 2 to 36 s each on one shared H100.", "r²SCAN+rVV10 relaxations of a coverage's candidates in our DFT code, with other functionals' single points, 2 runs (148 atoms): 1,242 to 4,585 s each on 16 vCPUs (AMD EPYC 9755, Intel Xeon).", "r²SCAN+rVV10 relaxations of the surfaces that products leave behind, in our DFT code, with other functionals' single points (144 atoms): 1,755 s on 16 vCPUs (AMD EPYC 9755)."]}